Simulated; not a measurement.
{"subject": "A step of wet etching: the Si–O bond of Si(OH)₃–OAs(OH)₂, attacked in water by water, helped by NH₃, with 3 further water molecules", "context": "The cluster is a free molecule that stands for one site of arsenic-doped oxide, with no lattice to hold it. The etchant is met in ammonia and the SC-1 clean. Clusters and etchants are crossed systematically, so this needn't be a workable etch, and one step's rate isn't a film's etch rate.", "cluster_smiles": "O[As](O)[O:2][Si:1](O)(O)O", "etchant_smiles": "[OH2:3].N", "numbered_atoms": "1 is the centre, 2 leaves it, and 3 or an atom like it attacks. Protons on N, O, S and halogens are free to move, so the names are of the starting forms.", "total_charge": 0, "method": {"search": "A learned potential (OrbMol-v2), with a correction for the solvent that we fitted to DFT, searched at random for the complexes, intermediates and saddles, with protons passing directly or by way of the other molecules. It kept only paths on which the named etchant breaks the named bond, though a water may bind the centre too, and which leave the cluster's other bonds whole. So an attack by another of the molecules, on another bond or on a capping group may be faster. Most of that search ran on a quicker network that we taught to copy the potential, which then refined the lowest. All structures are closed shells, so no path by way of radicals, or of the solid's own electrons and holes, was searched.", "structures_and_vibrations": "B3LYP-D4 in PySCF, in a C-PCM continuum of water with SMD's radii (but at least 2 Å for metals), then converged the lowest candidates, followed each saddle downhill to both its ends by relaxations in short steps, and gave the vibrations, by differences of its forces. Its basis is def2-SVP on H to F, and def2-TZVP on heavier atoms without the main groups' f functions, with diffuse functions on N, chalcogens and halogens. Every structure, vibration and energy here is from DFT or beyond. ", "energies": "Final energies are single points by PySCF, in the def2-TZVPD basis with density fitting, in SMD's continuum of water at 25 °C, with SMD18's radii for Br and I and at least 2 Å for each metal. Elements past Kr have def2's scalar-relativistic core potentials, and there is no other relativity, no spin–orbit coupling and no counterpoise correction. The second continuum is C-PCM, with 1.2 times the van der Waals radii (1.32 Å for H, and at least 2.4 Å for metals) and no surface tensions. The values in a vacuum are on the same structures. There most ions with two or more negative charges don't bind their last electrons, which only the basis holds in. CCSD(T) is a composite estimate of its basis limit in a vacuum, with ωB97M-V's solvation energy added: Hartree–Fock in quadruple zeta, MP2's correlation extrapolated from triple and quadruple zeta (both by PySCF), and Psi4's DLPNO-CCSD(T) less its local MP2 in triple zeta, with its normal cut-offs, but for a tight one on pairs and looser ones on triples. The bases are jun-cc-pV(n+d)Z for H, B to F and Al to Cl, cc-pwCVnZ for the d block, and aug-cc-pwCVnZ less its highest diffuse shell for the heavier p block, with core potentials from Cu on. The d block's outer cores and the heavier p block's d shells are correlated, and other cores are frozen. On 14 small reactions of ours, the local approximation was 0.014 eV (0.6% of their mean size) from canonical CCSD(T) on average, and at most 0.04 eV (3%), and bound every complex a little too weakly.", "charges_and_bond_orders": "Charges, Wiberg's bond orders (both in intrinsic atomic orbitals) and frontier levels are ωB97M-V's in SMD. Atoms are numbered by their lines in that point's own structure, and angles are in degrees.", "free_energies": "A free energy adds to each method's energy the zero-point and thermal terms of a rigid rotor and harmonic oscillator, with Grimme's free-rotor entropy for soft modes, at 1 mol/L. Each state is the lowest arrangement that was found for it, with no symmetry number or entropy of conformers, so values are for one bond. Changes of conformer and of hydrogen bonds, the moves of protons away from an intermediate's centre or within the reactants' and products' complexes, and a metal's uptake of water are all taken to be fast.", "barriers_and_rates": "The barrier is the largest rise in free energy along the path, from the separate reactants, their complex, or any intermediate that is reached before that rise's top. B3LYP-D4, with estimated thermal terms, judges which minima off the path are so reached. But where such a minimum seemed deep enough to raise the barrier, and its way in lay within about 30 kJ/mol of that top, ωB97M-V at 25 °C settles it for all methods. Every method's barrier is along the path that is lowest by ωB97M-V, which needn't be its own lowest. Rates are Eyring's, with no tunnelling or recrossing. The continuum is that of pure water at 25 °C at every temperature, which is a rough stand-in for a hot or concentrated bath, and its own entropy is counted in the energy. Bringing molecules together costs a gas's entropy here, so a barrier from the separate reactants probably grows too fast with temperature, by roughly 15 kJ/mol in 100 K, and these rates give no reliable activation energy."}, "known_errors": "These calculations missed their check against measurements, in every method. On 31 measured rates of molecules in water, ωB97M-V's barriers are 13 kJ/mol (17%) off on average, which is over a hundredfold in rate. It orders 49 of 53 clearly different pairs of molecules' rates rightly, but its differences are about as far off as the measured ones are large. Against 19 etch rates of Si, Ge and their compounds, each taken as one site's barrier, it's 27 kJ/mol (30%) off, and orders only 16 of 21 clear pairs rightly, so it doesn't predict selectivities. Its 22 activation energies are 30 kJ/mol (51%) too low on average. No molecule tested an oxidation, fluoride's attack on Si, or any bond of Si or Ge but Si–O, and nothing tested HfO₂, ZrO₂, a low-k film or any III–V compound but AlN. For Si–O bonds, ωB97M-V's barriers are 13 kJ/mol (19%) too high on average for four methylsiloxanes with H₃O⁺ and OH⁻, but 30 (30%) too low against six etch rates of silica. Water's own path also runs in such a bath, so a barrier above water's doesn't mean that this etchant slows the step. In our own tests, three new searches in place of the one, with an earlier and less thorough way of following them up, moved 102 barriers by 4 kJ/mol (6%) on average, 13 of them by over 10, and by at most 26. Converging and vibrating the structures again in a triple-zeta basis on every atom moved 21 smaller cases' barriers by 1.2 kJ/mol (1.4%) on average, and by at most 4. The forces leave out the grid's response. Adding it, on a finer grid, moved 34 structures' free energies by 0.3 kJ/mol on average (0.4% of a typical barrier), and by at most 3.", "separate_reactants": {"about": "The zero of every level is the cluster alone at 1 mol/L, and the etchant together with its waters at 1 mol/L, each in the continuum.", "cluster": {"centre": "Si5", "centre's_charge": 1.93, "centre's_neighbours": [{"atoms": "Si5–O4", "group": "O(As), which leaves", "length_ang": 1.64, "bond_order": 0.74, "charge": -0.97, "hydrogen_bonds_accepted": 0}, {"atoms": "Si5–O6", "group": "OH", "length_ang": 1.634, "bond_order": 0.75, "charge": -0.92, "hydrogen_bonds_accepted": 0, "angle_from_the_leaving_atom": 111}, {"atoms": "Si5–O7", "group": "OH", "length_ang": 1.636, "bond_order": 0.74, "charge": -0.92, "hydrogen_bonds_accepted": 0, "angle_from_the_leaving_atom": 112}, {"atoms": "Si5–O8", "group": "OH", "length_ang": 1.639, "bond_order": 0.75, "charge": -0.94, "hydrogen_bonds_accepted": 0, "angle_from_the_leaving_atom": 108}], "highest_filled_eV": -10.252, "lowest_empty_eV": 0.739}, "etchant_with_its_waters": {"molecules": "NH₃ + 4 H₂O", "highest_filled_eV": -10.638, "imaginary_modes_counted_as_real_per_cm": ["34i"]}}, "mechanism": "associative: the centre takes a new group, and the bond breaks afterwards", "lowest_path_found": [{"point": "the reactants' complex", "molecules": "AsSiH₄O₆⁻ + NH₄⁺ + 4 H₂O", "free_energy_at_25_C_kJ_per_mol": {"ωB97M-V": 14.6, "PBE0-D3(BJ)": 0.1, "r²SCAN-D4": -3.5, "LC-ωPBE-D3(BJ)": 8.4, "ωB97M-V in C-PCM": 6.6}, "energy_without_thermal_terms_by_ωB97M-V_kJ_per_mol": -54.7, "centre": "Si5", "centre's_charge": 1.91, "centre's_neighbours": [{"atoms": "Si5–O4", "group": "O(As), which leaves", "length_ang": 1.624, "bond_order": 0.78, "charge": -0.98, "hydrogen_bonds_accepted": 0}, {"atoms": "Si5–O6", "group": "OH", "length_ang": 1.645, "bond_order": 0.73, "charge": -0.92, "hydrogen_bonds_accepted": 0, "angle_from_the_leaving_atom": 109}, {"atoms": "Si5–O7", "group": "OH", "length_ang": 1.641, "bond_order": 0.72, "charge": -0.92, "hydrogen_bonds_accepted": 1, "angle_from_the_leaving_atom": 112}, {"atoms": "Si5–O8", "group": "OH", "length_ang": 1.634, "bond_order": 0.76, "charge": -0.95, "hydrogen_bonds_accepted": 0, "angle_from_the_leaving_atom": 113}]}, {"point": "saddle 1", "what": "Between the two ends of its descents, Si5–O11 forms and H25 moves from O11 to O1.", "unstable_mode_per_cm": "709i", "that_mode_mostly_changes": ["O1–H25", "O11–H25"], "free_energy_at_25_C_kJ_per_mol": {"ωB97M-V": 63.0, "PBE0-D3(BJ)": 52.8, "r²SCAN-D4": 42.2, "LC-ωPBE-D3(BJ)": 57.5, "ωB97M-V in C-PCM": 53.7}, "energy_without_thermal_terms_by_ωB97M-V_kJ_per_mol": -19.2, "centre": "Si5", "centre's_charge": 1.84, "centre's_neighbours": [{"atoms": "Si5–O4", "group": "O(As), which leaves", "length_ang": 1.665, "bond_order": 0.7, "charge": -0.98, "hydrogen_bonds_accepted": 0}, {"atoms": "Si5–O6", "group": "OH", "length_ang": 1.674, "bond_order": 0.71, "charge": -0.92, "hydrogen_bonds_accepted": 0, "angle_from_the_leaving_atom": 119}, {"atoms": "Si5–O7", "group": "OH", "length_ang": 1.68, "bond_order": 0.69, "charge": -0.91, "hydrogen_bonds_accepted": 1, "angle_from_the_leaving_atom": 122}, {"atoms": "Si5–O8", "group": "OH", "length_ang": 1.743, "bond_order": 0.57, "charge": -0.9, "hydrogen_bonds_accepted": 1, "angle_from_the_leaving_atom": 90}, {"atoms": "Si5–O11", "group": "OH₂", "length_ang": 1.952, "bond_order": 0.4, "charge": -0.79, "hydrogen_bonds_accepted": 0, "angle_from_the_leaving_atom": 87}], "other_changing_bonds": [{"atoms": "O1–H25", "length_ang": 1.251, "bond_order": 0.39}, {"atoms": "O11–H25", "length_ang": 1.172, "bond_order": 0.46}]}, {"point": "intermediate 1", "what": "an adduct", "molecules": "AsSiH₆O₇⁻ + NH₄⁺ + 3 H₂O", "free_energy_at_25_C_kJ_per_mol": {"ωB97M-V": 41.6, "PBE0-D3(BJ)": 35.7, "r²SCAN-D4": 30.9, "LC-ωPBE-D3(BJ)": 38.8, "ωB97M-V in C-PCM": 35.6}, "energy_without_thermal_terms_by_ωB97M-V_kJ_per_mol": -44.0, "centre": "Si5", "centre's_charge": 1.84, "centre's_neighbours": [{"atoms": "Si5–O4", "group": "O(As), which leaves", "length_ang": 1.809, "bond_order": 0.53, "charge": -0.96, "hydrogen_bonds_accepted": 0}, {"atoms": "Si5–O6", "group": "OH", "length_ang": 1.703, "bond_order": 0.64, "charge": -0.89, "hydrogen_bonds_accepted": 1, "angle_from_the_leaving_atom": 88}, {"atoms": "Si5–O7", "group": "OH", "length_ang": 1.685, "bond_order": 0.69, "charge": -0.93, "hydrogen_bonds_accepted": 0, "angle_from_the_leaving_atom": 88}, {"atoms": "Si5–O8", "group": "OH", "length_ang": 1.694, "bond_order": 0.66, "charge": -0.91, "hydrogen_bonds_accepted": 1, "angle_from_the_leaving_atom": 93}, {"atoms": "Si5–O11", "group": "OH", "length_ang": 1.76, "bond_order": 0.56, "charge": -0.91, "hydrogen_bonds_accepted": 1, "angle_from_the_leaving_atom": 175}]}, {"point": "saddle 2", "what": "Between the two ends of its descents, Si5–O4 breaks.", "unstable_mode_per_cm": "163i", "that_mode_mostly_changes": ["O4–Si5"], "free_energy_at_25_C_kJ_per_mol": {"ωB97M-V": 53.9, "PBE0-D3(BJ)": 49.9, "r²SCAN-D4": 42.1, "LC-ωPBE-D3(BJ)": 55.5, "ωB97M-V in C-PCM": 53.5}, "energy_without_thermal_terms_by_ωB97M-V_kJ_per_mol": -35.3, "centre": "Si5", "centre's_charge": 1.86, "centre's_neighbours": [{"atoms": "Si5–O4", "group": "O(As), which leaves", "length_ang": 2.179, "bond_order": 0.3, "charge": -0.97, "hydrogen_bonds_accepted": 1}, {"atoms": "Si5–O6", "group": "OH", "length_ang": 1.695, "bond_order": 0.64, "charge": -0.95, "hydrogen_bonds_accepted": 0, "angle_from_the_leaving_atom": 171}, {"atoms": "Si5–O7", "group": "OH", "length_ang": 1.669, "bond_order": 0.69, "charge": -0.9, "hydrogen_bonds_accepted": 1, "angle_from_the_leaving_atom": 85}, {"atoms": "Si5–O8", "group": "OH", "length_ang": 1.653, "bond_order": 0.74, "charge": -0.94, "hydrogen_bonds_accepted": 0, "angle_from_the_leaving_atom": 87}, {"atoms": "Si5–O12", "group": "OH", "length_ang": 1.672, "bond_order": 0.69, "charge": -0.89, "hydrogen_bonds_accepted": 1, "angle_from_the_leaving_atom": 80}]}, {"point": "the products' complex", "molecules": "SiH₄O₄ + AsH₂O₃⁻ + NH₄⁺ + 3 H₂O", "free_energy_at_25_C_kJ_per_mol": {"ωB97M-V": 19.0, "PBE0-D3(BJ)": 5.7, "r²SCAN-D4": -1.6, "LC-ωPBE-D3(BJ)": 16.3, "ωB97M-V in C-PCM": 14.2}, "energy_without_thermal_terms_by_ωB97M-V_kJ_per_mol": -59.2, "centre": "Si5", "centre's_charge": 1.92, "centre's_neighbours": [{"atoms": "Si5–O4", "group": "O(As), which leaves", "length_ang": 3.516, "bond_order": 0, "charge": -1.0, "hydrogen_bonds_accepted": 2}, {"atoms": "Si5–O6", "group": "OH", "length_ang": 1.625, "bond_order": 0.78, "charge": -0.93, "hydrogen_bonds_accepted": 0}, {"atoms": "Si5–O7", "group": "OH", "length_ang": 1.648, "bond_order": 0.71, "charge": -0.92, "hydrogen_bonds_accepted": 1}, {"atoms": "Si5–O8", "group": "OH", "length_ang": 1.638, "bond_order": 0.75, "charge": -0.94, "hydrogen_bonds_accepted": 0}, {"atoms": "Si5–O12", "group": "OH", "length_ang": 1.641, "bond_order": 0.74, "charge": -0.94, "hydrogen_bonds_accepted": 1}]}], "barrier": {"at_25_C_kJ_per_mol": {"ωB97M-V": 63.0, "PBE0-D3(BJ)": 52.8, "r²SCAN-D4": 45.8, "LC-ωPBE-D3(BJ)": 57.5, "ωB97M-V in C-PCM": 53.7}, "range_over_the_methods_kJ_per_mol": 17.2, "that_range_as_percent_of_ωB97M-V's_barrier": 27, "by_ωB97M-V_it_runs": "from the separate reactants to saddle 1", "its_parts_by_ωB97M-V_kJ_per_mol": {"energy_in_a_vacuum": -67.7, "the_continuum": 48.6, "zero_point_energy": 15.4, "thermal_enthalpy": -9.2, "minus_T_times_entropy": 76.0}, "the_same_rise_by_the_structures'_B3LYP-D4_kJ_per_mol": 56.1}, "rates": [{"celsius": 25, "barrier_by_ωB97M-V_kJ_per_mol": 63.0, "log10_of_the_rate_per_second_with_1_mol_per_L_of_etchant": {"ωB97M-V": 1.8, "PBE0-D3(BJ)": 3.5, "r²SCAN-D4": 4.8, "LC-ωPBE-D3(BJ)": 2.7, "ωB97M-V in C-PCM": 3.4}, "log10_of_the_dilute_rate_constant_from_the_separate_reactants_by_ωB97M-V_L_per_mol_s": 1.8}, {"celsius": 80, "barrier_by_ωB97M-V_kJ_per_mol": 76.6, "log10_of_the_rate_per_second_with_1_mol_per_L_of_etchant": {"ωB97M-V": 1.5, "PBE0-D3(BJ)": 3.0, "r²SCAN-D4": 4.6, "LC-ωPBE-D3(BJ)": 2.3, "ωB97M-V in C-PCM": 2.9}}], "another_path": {"mechanism": "associative: the centre takes a new group, and the bond breaks afterwards", "points": ["the reactants' complex", {"point": "saddle 3", "what": "Between the two ends of its descents, Si5–O11 forms.", "unstable_mode_per_cm": "143i", "that_mode_mostly_changes": ["Si5–O11"], "free_energy_at_25_C_kJ_per_mol": {"ωB97M-V": 69.1, "PBE0-D3(BJ)": 62.3, "r²SCAN-D4": 53.8, "LC-ωPBE-D3(BJ)": 67.0, "ωB97M-V in C-PCM": 59.4}, "energy_without_thermal_terms_by_ωB97M-V_kJ_per_mol": -17.8, "centre": "Si5", "centre's_charge": 1.86, "centre's_neighbours": [{"atoms": "Si5–O4", "group": "O(As), which leaves", "length_ang": 1.629, "bond_order": 0.77, "charge": -0.99, "hydrogen_bonds_accepted": 0}, {"atoms": "Si5–O6", "group": "OH", "length_ang": 1.655, "bond_order": 0.73, "charge": -0.92, "hydrogen_bonds_accepted": 0, "angle_from_the_leaving_atom": 119}, {"atoms": "Si5–O7", "group": "OH", "length_ang": 1.676, "bond_order": 0.68, "charge": -0.89, "hydrogen_bonds_accepted": 1, "angle_from_the_leaving_atom": 119}, {"atoms": "Si5–O8", "group": "OH", "length_ang": 1.709, "bond_order": 0.62, "charge": -0.91, "hydrogen_bonds_accepted": 1, "angle_from_the_leaving_atom": 96}, {"atoms": "Si5–O11", "group": "OH₂", "length_ang": 2.214, "bond_order": 0.25, "charge": -0.76, "hydrogen_bonds_accepted": 0, "angle_from_the_leaving_atom": 84}]}, {"point": "intermediate 2", "what": "an adduct", "molecules": "AsSiH₆O₇⁻ + NH₄⁺ + 3 H₂O", "free_energy_at_25_C_kJ_per_mol": {"ωB97M-V": 65.2, "PBE0-D3(BJ)": 55.6, "r²SCAN-D4": 46.4, "LC-ωPBE-D3(BJ)": 59.7, "ωB97M-V in C-PCM": 56.1}, "energy_without_thermal_terms_by_ωB97M-V_kJ_per_mol": -22.8, "centre": "Si5", "centre's_charge": 1.85, "centre's_neighbours": [{"atoms": "Si5–O4", "group": "O(As), which leaves", "length_ang": 1.656, "bond_order": 0.73, "charge": -0.99, "hydrogen_bonds_accepted": 0}, {"atoms": "Si5–O6", "group": "OH", "length_ang": 1.744, "bond_order": 0.58, "charge": -0.91, "hydrogen_bonds_accepted": 1, "angle_from_the_leaving_atom": 95}, {"atoms": "Si5–O7", "group": "OH", "length_ang": 1.685, "bond_order": 0.66, "charge": -0.89, "hydrogen_bonds_accepted": 1, "angle_from_the_leaving_atom": 121}, {"atoms": "Si5–O8", "group": "OH", "length_ang": 1.669, "bond_order": 0.72, "charge": -0.92, "hydrogen_bonds_accepted": 0, "angle_from_the_leaving_atom": 118}, {"atoms": "Si5–O11", "group": "OH₂", "length_ang": 1.955, "bond_order": 0.38, "charge": -0.74, "hydrogen_bonds_accepted": 0, "angle_from_the_leaving_atom": 88}]}, {"point": "saddle 4", "what": "Between the two ends of its descents, H25 moves from O11 to O1.", "unstable_mode_per_cm": "567i", "that_mode_mostly_changes": ["O1–H25", "O11–H25"], "free_energy_at_25_C_kJ_per_mol": {"ωB97M-V": 59.4, "PBE0-D3(BJ)": 48.5, "r²SCAN-D4": 38.4, "LC-ωPBE-D3(BJ)": 52.2, "ωB97M-V in C-PCM": 50.7}, "energy_without_thermal_terms_by_ωB97M-V_kJ_per_mol": -22.4, "note": "By ωB97M-V, with the thermal terms, it lies under a neighbouring minimum, and so is no barrier from that side.", "centre": "Si5", "centre's_charge": 1.84, "centre's_neighbours": [{"atoms": "Si5–O4", "group": "O(As), which leaves", "length_ang": 1.671, "bond_order": 0.7, "charge": -0.98, "hydrogen_bonds_accepted": 0}, {"atoms": "Si5–O6", "group": "OH", "length_ang": 1.76, "bond_order": 0.56, "charge": -0.92, "hydrogen_bonds_accepted": 1, "angle_from_the_leaving_atom": 93}, {"atoms": "Si5–O7", "group": "OH", "length_ang": 1.693, "bond_order": 0.66, "charge": -0.89, "hydrogen_bonds_accepted": 1, "angle_from_the_leaving_atom": 121}, {"atoms": "Si5–O8", "group": "OH", "length_ang": 1.676, "bond_order": 0.71, "charge": -0.92, "hydrogen_bonds_accepted": 0, "angle_from_the_leaving_atom": 117}, {"atoms": "Si5–O11", "group": "OH₂", "length_ang": 1.871, "bond_order": 0.44, "charge": -0.79, "hydrogen_bonds_accepted": 0, "angle_from_the_leaving_atom": 89}], "other_changing_bonds": [{"atoms": "O1–H25", "length_ang": 1.272, "bond_order": 0.37}, {"atoms": "O11–H25", "length_ang": 1.151, "bond_order": 0.47}]}, "intermediate 1", "saddle 2", "the products' complex"], "barrier_at_25_C_kJ_per_mol": {"ωB97M-V": 69.1, "PBE0-D3(BJ)": 62.3, "r²SCAN-D4": 57.3, "LC-ωPBE-D3(BJ)": 67.0, "ωB97M-V in C-PCM": 59.4}}, "net_reaction": {"about": "That bond's reaction with the neutral reagent, between separate molecules in the continuum with no explicit water, each at 1 mol/L but for water, which is pure. Against eight measured equilibria, ωB97M-V's net reactions are 28 kJ/mol (109%) too favourable for the four in which HF replaces a borate's OH, and 6 (47%) off on average for the rest.", "smiles": "O + O[As](O)O[Si](O)(O)O >> O[As](O)O + O[Si](O)(O)O", "free_energy_at_25_C_kJ_per_mol": {"ωB97M-V": -7.1, "PBE0-D3(BJ)": -7.9, "r²SCAN-D4": -9.6, "LC-ωPBE-D3(BJ)": -6.8, "CCSD(T)": -7.4, "ωB97M-V in C-PCM": -6.6}, "energy_without_thermal_terms_by_ωB97M-V_kJ_per_mol": 17.4}, "starts_in_the_search": 10870, "series": ["Si(OH)₃ bound to a glass's dopant through O, in which what changes is the group that leaves", "Si(OH)₃–OAs(OH)₂ with each etchant"], "structures_ang": {"the separate cluster": ["O 0.049 -1.047 -2.097", "As 0.842 -1.771 -0.640", "O -0.822 -2.113 0.030", "O 1.119 -0.210 0.265", "Si 0.146 1.075 0.567", "O 0.611 1.853 1.927", "O 0.305 2.257 -0.554", "O -1.400 0.542 0.675", "H 0.718 -0.869 -2.780", "H -0.749 -2.707 0.797", "H 0.531 1.386 2.773", "H 0.147 2.025 -1.481", "H -1.497 -0.423 0.518"], "the reactants' complex": ["O -1.798 -0.131 -0.196", "As -1.778 0.135 1.506", "O -0.635 -1.288 1.904", "O -0.521 1.489 1.625", "Si 0.968 1.969 1.185", "O 1.124 3.578 1.489", "O 1.234 1.769 -0.422", "O 2.153 1.201 2.006", "O -0.958 1.679 -1.895", "N -0.192 -1.948 -1.318", "O 2.316 -0.616 -1.220", "O 2.068 -1.442 1.448", "O -4.084 -1.009 -1.308", "H -0.142 -2.798 -0.748", "H -0.696 -1.475 2.856", "H 0.941 3.894 2.387", "H 0.436 1.826 -1.026", "H 2.202 0.215 1.886", "H -1.372 1.028 -1.249", "H -1.511 2.474 -1.855", "H 0.759 -1.537 -1.407", "H -0.838 -1.235 -0.845", "H -0.552 -2.192 -2.246", "H 3.060 -0.552 -1.837", "H 2.039 0.310 -1.012", "H 1.085 -1.476 1.532", "H 2.241 -1.324 0.490", "H -4.295 -1.850 -0.877", "H -3.254 -0.696 -0.855"], "saddle 1": ["O 0.503 -2.372 -0.076", "As 0.252 -1.852 -1.745", "O 1.588 -0.605 -1.941", "O -1.113 -0.687 -1.421", "Si -1.701 0.211 -0.148", "O -3.331 0.134 0.225", "O -0.687 1.053 0.893", "O -1.902 1.591 -1.194", "O 2.031 1.000 0.239", "N 0.171 1.676 -2.979", "O -1.449 -1.386 0.946", "O 0.039 -0.367 3.171", "O 2.148 -1.339 1.728", "H -1.298 -1.220 1.893", "H 1.776 -0.077 -1.117", "H -3.560 -0.607 0.804", "H -0.452 0.617 1.743", "H -2.153 2.405 -0.737", "H 2.258 0.271 0.857", "H 2.852 -1.952 1.985", "H 0.754 0.850 -2.723", "H -0.173 1.568 -3.939", "H -0.646 1.727 -2.307", "H 1.079 1.165 0.425", "H -0.492 -1.925 0.537", "H 0.885 -0.737 2.818", "H 0.270 0.118 3.977", "H 0.734 2.531 -2.923", "H 1.616 -1.794 1.009"], "intermediate 1": ["O -1.454 -0.349 2.211", "As -0.199 0.888 2.873", "O 1.230 -0.001 2.167", "O -0.390 2.094 1.612", "Si -0.173 2.053 -0.184", "O 1.465 1.674 0.089", "O -0.794 3.618 -0.248", "O -1.229 0.740 -0.358", "O 1.267 -2.496 0.944", "N 0.129 -1.461 -1.452", "O 0.150 2.096 -1.913", "O -1.258 -3.091 1.960", "O 1.683 0.250 -3.130", "H -2.283 -0.218 2.703", "H 1.524 0.523 1.374", "H 1.991 1.562 -0.716", "H -1.097 3.922 0.619", "H -1.538 0.366 0.493", "H 0.424 -2.887 1.267", "H 1.302 -1.636 1.424", "H -0.439 -2.174 -1.920", "H 0.635 -1.889 -0.642", "H 0.793 -1.037 -2.132", "H -0.601 2.390 -2.446", "H 1.518 0.239 -4.084", "H -1.912 -3.350 1.294", "H -0.483 -0.693 -1.091", "H -1.364 -2.114 2.055", "H 1.104 0.978 -2.769"], "saddle 2": ["O 3.422 0.171 -1.386", "As 2.592 1.055 0.027", "O 2.219 -0.533 0.959", "O 1.010 1.143 -0.660", "Si -0.089 -0.288 -1.881", "O -1.159 -1.256 -2.770", "O 0.081 -1.320 -0.580", "O 1.190 -0.260 -2.928", "O 0.193 -0.535 2.931", "N -0.695 1.781 1.479", "O -3.093 0.683 0.228", "O -1.177 0.982 -1.868", "O -1.856 -1.617 1.278", "H 4.242 0.637 -1.620", "H 3.031 -1.003 1.212", "H -0.857 -2.166 -2.896", "H 0.834 -1.125 0.022", "H 2.050 -0.002 -2.529", "H 0.948 -0.584 2.304", "H -0.523 -1.040 2.488", "H -1.658 1.563 1.155", "H -0.647 2.732 1.854", "H -0.038 1.661 0.667", "H -2.575 0.754 -0.601", "H -0.419 1.084 2.201", "H -0.776 1.795 -1.527", "H -2.823 -0.185 0.602", "H -2.228 -2.511 1.304", "H -1.200 -1.619 0.535"], "the products' complex": ["O 3.467 0.985 -0.983", "As 3.053 1.655 0.722", "O 2.467 0.015 1.435", "O 1.483 2.228 0.345", "Si 0.462 -0.564 -1.532", "O -0.685 -1.389 -2.337", "O 0.579 -1.175 -0.006", "O 1.868 -0.773 -2.346", "O -2.467 1.365 -0.345", "N -0.615 1.367 1.865", "O -2.988 -1.358 -0.870", "O 0.073 1.028 -1.461", "O -1.627 -1.959 1.395", "H 4.426 0.839 -1.039", "H 3.228 -0.522 1.715", "H -1.577 -1.438 -1.909", "H 1.289 -0.780 0.577", "H 2.580 -0.192 -1.977", "H -1.636 1.356 -0.871", "H -2.839 0.471 -0.504", "H -1.409 1.344 1.189", "H -0.842 1.984 2.650", "H 0.251 1.716 1.356", "H -2.639 -1.703 -0.008", "H -0.448 0.420 2.218", "H 0.639 1.559 -0.798", "H -3.785 -1.869 -1.073", "H -1.530 -2.891 1.642", "H -0.779 -1.718 0.948"], "saddle 3": ["O 0.517 -2.475 0.242", "As 0.331 -2.062 -1.421", "O 1.610 -0.737 -1.651", "O -1.120 -0.907 -1.298", "Si -1.750 0.312 -0.419", "O -3.314 0.200 0.111", "O -0.726 1.303 0.464", "O -2.043 1.349 -1.745", "O 0.029 -0.151 3.536", "N 0.362 1.244 -3.204", "O -1.375 -1.027 1.304", "O 2.010 0.791 0.614", "O 1.997 -1.493 2.160", "H -0.991 -0.594 2.102", "H 1.793 -0.227 -0.817", "H -3.421 -0.357 0.896", "H -0.652 2.194 0.087", "H -2.528 2.167 -1.565", "H 0.269 0.788 3.507", "H 2.710 -2.094 2.419", "H 0.886 0.507 -2.667", "H 0.233 0.937 -4.174", "H -0.572 1.392 -2.753", "H 0.813 -0.624 3.168", "H -0.654 -1.658 0.986", "H 1.047 0.978 0.667", "H 2.151 0.056 1.252", "H 0.893 2.122 -3.202", "H 1.494 -1.934 1.404"], "intermediate 2": ["O 0.473 -2.452 -0.097", "As 0.210 -1.846 -1.702", "O 1.523 -0.544 -1.839", "O -1.178 -0.685 -1.349", "Si -1.712 0.325 -0.149", "O -2.106 1.651 -1.211", "O -0.625 1.292 0.701", "O -3.287 0.140 0.371", "O 2.088 0.725 0.550", "N 0.160 1.714 -2.873", "O -1.214 -1.057 1.141", "O 0.195 -0.594 3.407", "O 2.125 -1.735 1.818", "H -0.809 -0.761 1.999", "H 1.761 -0.138 -0.964", "H -2.867 1.485 -1.785", "H -0.659 2.220 0.423", "H -3.412 -0.592 0.991", "H 2.244 -0.078 1.093", "H 2.836 -2.373 1.973", "H 0.720 0.885 -2.553", "H -0.071 1.608 -3.867", "H -0.725 1.765 -2.308", "H 1.138 0.940 0.696", "H -0.518 -1.703 0.713", "H 0.980 -1.011 2.976", "H 0.449 0.332 3.546", "H 0.706 2.573 -2.749", "H 1.575 -2.084 1.051"], "saddle 4": ["O 0.400 -2.423 -0.053", "As 0.178 -1.853 -1.703", "O 1.519 -0.593 -1.836", "O -1.183 -0.678 -1.376", "Si -1.703 0.303 -0.126", "O -2.105 1.634 -1.206", "O -0.620 1.314 0.692", "O -3.297 0.137 0.363", "O 2.075 0.713 0.520", "N 0.160 1.720 -2.839", "O -1.202 -1.025 1.093", "O 0.201 -0.577 3.413", "O 2.145 -1.735 1.828", "H -0.816 -0.727 1.953", "H 1.749 -0.166 -0.966", "H -2.859 1.450 -1.783", "H -0.667 2.233 0.388", "H -3.429 -0.587 0.991", "H 2.237 -0.076 1.080", "H 2.856 -2.372 1.987", "H 0.715 0.881 -2.547", "H -0.062 1.652 -3.837", "H -0.731 1.751 -2.277", "H 1.130 0.942 0.677", "H -0.433 -1.740 0.623", "H 0.982 -0.999 2.983", "H 0.464 0.345 3.556", "H 0.707 2.571 -2.677", "H 1.589 -2.095 1.078"]}, "run_times": ["search by a learned potential (OrbMol-v2) plus a model of solvation (29 atoms): 830 s on 32 vCPUs (AMD EPYC).", "convergence of saddles, with the descents to their ends, by B3LYP-D4 in C-PCM water, in PySCF, 4 runs (29 atoms): 717 to 1,313 s each on 16 vCPUs (AMD EPYC).", "relaxation of the lowest candidates by B3LYP-D4 in C-PCM water, in PySCF, 4 runs (29 atoms): 613 to 769 s each on 16 vCPUs (AMD EPYC, Intel Xeon).", "vibrations by B3LYP-D4 in C-PCM water, in PySCF, 8 runs (29 atoms): 829 to 1,234 s each on 32 vCPUs (AMD EPYC, Intel Xeon).", "def2-TZVPD single points in PySCF, in four functionals in SMD water, and in ωB97M-V also in C-PCM and a vacuum, 9 runs (29 atoms): 769 to 1,199 s each on 8 vCPUs (AMD EPYC, Intel Xeon).", "search by a learned potential (OrbMol-v2) plus a model of solvation, 2 runs (13 to 16 atoms): 99 to 433 s each on 16 vCPUs (AMD EPYC, Intel Xeon).", "relaxation of the lowest candidates by B3LYP-D4 in C-PCM water, in PySCF, 5 runs (3 to 16 atoms): 17 to 350 s each on 4 vCPUs (AMD EPYC).", "vibrations by B3LYP-D4 in C-PCM water, in PySCF (13 atoms): 223 s on 16 vCPUs (AMD EPYC).", "vibrations by B3LYP-D4 in C-PCM water, in PySCF, 4 runs (3 to 16 atoms): 7 to 267 s each on 4 vCPUs (AMD EPYC).", "search by a learned potential (OrbMol-v2) plus a model of solvation, 3 runs (3 to 9 atoms): 10 to 208 s each on 4 vCPUs (AMD EPYC).", "def2-TZVPD single points in PySCF, in four functionals in SMD water, and in ωB97M-V also in C-PCM and a vacuum, 5 runs (3 to 16 atoms): 18 to 234 s each on 4 vCPUs (AMD EPYC, Intel Xeon)."]}